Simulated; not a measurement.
{"material": "amorphous SiO₂/largely crystalline HfO₂ with an oxide layer of 50% Pm and 50% Sm, at 10.9×10¹⁴ cations/cm²", "family": "thinner and thicker dipole layers between amorphous silica and largely crystalline hafnia", "design": {"dopant": "Pm", "codopant": "Sm", "share": 50, "cations": 12}, "added_cations_1e14_per_cm2": {"Pm": 5.44, "Sm": 5.44}, "method": "Learned potentials made this structure. NEP89 quenched the two films, and PET-MAD relaxed them, and then, with every mass set to 25 u, melted the middle of the stack at 5000 K, held it at 3200 K for 4.5 ps, cooled it to 1400 K in 9 ps and then to 100 K, and relaxed it. r²SCAN in our DFT code at 500 eV (PAW, Γ point, dipole correction) then relaxed it for up to 12 steps, towards 0.12 eV/Å. Atoms tagged 0 stayed where the potentials put them, and those tagged 2 moved as one body. The undoped stacks' and crystalline oxides' values were calculated beforehand in our DFT code, with the same PAW files. A threshold shift is the vacuum step of a blank, which is the same stack with a layer of HfO₂, less this stack's. The learned potential is poor for open 4f shells, so it melted La in place of Pm, and only the DFT relaxation tells the two apart. There Pm is trivalent, with its 4f electrons held in the core, so their levels are left out of the gap. The learned potential is poor for open 4f shells, so it melted Y in place of Sm, and only the DFT relaxation tells the two apart. There Sm is trivalent, with its 4f electrons held in the core, so their levels are left out of the gap. The blank's layer has as many cations as this one. What HSE06 adds to the blank is taken from a blank with eight. No cell was tested for whether bonds still join the silica to the hafnia.", "check_against_measurements": "At this dose the method failed its check. With La, Al and Y, mean shifts from the blank were 0.37 V off, where predicting no shift gives 0.29, though the three came out in the measured order. From the stack with no layer, which wasn't the check's zero, they were 0.20 V off. The measured values were interpolated or scaled from other doses, and the other elements and quantities are unchecked at this one. No measured shift was compared for Pm. No measured shift was compared for Sm.", "limits": "There is no silicon channel, gate metal or fixed charge, and the layer was put at the interface by hand. The potentials have no explicit long-range electrostatics. PET-MAD's energies favour large dipoles more than r²SCAN's do, so it probably exaggerates differences between layers. The slab's free faces can set its gap. The melt's height is fixed by an assumed volume for each oxide, which the added thickness mostly repeats.", "note": "This is one small glass. Its step scatters from glass to glass by 0.6 to 1.2 V, depending on the layer, so only the mean of many is a prediction. A state's shares are as our DFT code divides it among the atoms, and another division would give other shares.", "caution": "Some of these results are doubtful; see the notes after them.", "zero_of_the_shifts": "The blank only adds HfO₂ to HfO₂, which should shift nothing, yet its vacuum step lies 0.41 ± 0.05 V from that of the stack with no layer, for an unknown cause. So the zero of these shifts is unsure by about that much, and those from the blank were mostly more negative than the measured ones.", "threshold_shift_of_all_cells_V": {"mean": -0.766, "standard_error": 0.071, "cells": 128, "mean_from_the_stack_with_no_layer": -0.356}, "r2SCAN": {"vacuum_step_hafnia_less_silica_eV": 0.451, "slab_gap_eV": 3.632, "highest_filled_state_shares": {"O": 0.94, "Si": 0.0, "Hf": 0.03, "Pm": 0.0, "Sm": 0.02}, "lowest_empty_state_shares": {"O": 0.7, "Si": 0.21, "Hf": 0.0, "Pm": 0.06, "Sm": 0.02}, "threshold_shift_V": -2.538, "largest_force_left_eV_per_angstrom": 0.162, "dopants": {"Pm": {"effective_coordination_number": 5.41, "oxygen_bond_angstrom": 2.376, "share_of_its_oxygens_on_Si": 0.42, "share_of_its_oxygens_on_Hf": 0.55}, "Sm": {"effective_coordination_number": 5.59, "oxygen_bond_angstrom": 2.342, "share_of_its_oxygens_on_Si": 0.59, "share_of_its_oxygens_on_Hf": 0.41}}, "Si_O_Si_bridges": 40, "oxygens_on_one_Si": 16, "O_O_bonds": 0}, "structure_from_the_learned_potentials": {"cell_angstrom": [10.5, 10.5, 31.0], "elements": "O O Si O Si O O O O O Si Si O O O O O O O Si O O Si O O O O O Si O O O O Si O Si O Si O O Si O O O Si O O O Si O Si Si Si Si Si O O O O O O O O O Si Si Si Si O Si O Si O O O Hf O O O O O O O Hf Hf O O O O O Hf Hf O O O O O O Hf Hf O O Hf O Hf O O Hf Hf O Hf Hf O O Hf O Hf O O Hf O O O O O O Hf O Hf O O Hf O O O Hf O Hf Hf O O Hf Hf O O O O Pm O Pm O O Pm Sm Pm O O O Pm O Sm Sm Sm O Sm O O O Sm O O Pm O O", "tags": "111011001000011111000100110010101011101010011011010000000011000001111111212212121112222111212211112111111221122112221222212122221122111211222112111111111111111111111111111111", "positions_angstrom": [[1.858, 3.639, 12.014], [10.402, 4.298, 9.865], [2.34, 0.433, 9.609], [2.556, 7.418, 8.869], [2.259, 2.089, 12.027], [9.702, 3.212, 13.347], [2.048, 0.667, 8.042], [3.734, 3.728, 6.108], [1.665, 9.532, 10.052], [0.396, 8.59, 7.824], [4.088, 7.032, 8.518], [5.14, 9.681, 6.989], [4.251, 5.845, 7.431], [3.953, 1.953, 12.047], [5.363, 10.261, 12.126], [6.999, 3.044, 13.103], [0.229, 7.492, 10.225], [0.228, 5.656, 12.034], [7.866, 5.01, 7.719], [4.957, 4.532, 6.793], [5.914, 10.472, 8.191], [8.132, 0.067, 9.541], [1.022, 4.642, 8.682], [4.654, 8.32, 7.729], [9.57, 3.661, 16.114], [6.507, 8.713, 10.319], [7.579, 8.41, 8.02], [7.849, 2.363, 8.459], [8.499, 2.233, 12.935], [9.134, 9.117, 5.947], [1.86, 1.42, 13.398], [1.551, 3.405, 7.77], [6.159, 1.65, 10.436], [1.189, 8.236, 9.172], [5.347, 4.983, 11.949], [1.084, 4.68, 11.098], [5.265, 7.584, 12.31], [7.139, 3.821, 8.539], [3.085, 6.352, 12.099], [9.204, 5.132, 5.576], [2.32, 4.818, 15.867], [6.347, 9.361, 5.914], [3.873, 10.435, 6.316], [2.106, 5.055, 9.835], [6.238, 8.874, 11.944], [7.524, 7.031, 5.833], [7.316, 4.369, 10.037], [1.715, 1.545, 10.592], [2.306, 0.413, 6.458], [3.916, 0.371, 9.96], [7.704, 5.474, 6.171], [7.001, 9.549, 9.014], [0.225, 5.644, 5.964], [2.143, 3.384, 6.228], [7.676, 8.526, 6.394], [5.615, 3.677, 8.009], [6.231, 4.824, 5.764], [2.024, 1.841, 5.725], [4.805, 6.584, 9.891], [8.589, 1.919, 11.296], [0.423, 7.21, 5.508], [0.58, 5.734, 7.558], [1.295, 9.807, 5.792], [1.266, 4.502, 5.399], [0.193, 8.676, 6.233], [4.557, 6.328, 11.47], [6.618, 4.631, 12.933], [7.737, 1.596, 9.961], [7.947, 5.476, 12.588], [6.658, 5.847, 15.829], [7.532, 8.796, 12.823], [4.891, 0.956, 11.122], [9.157, 6.935, 23.766], [1.886, 3.848, 17.05], [7.407, 9.688, 25.54], [5.66, 8.399, 25.16], [3.871, 5.705, 21.996], [2.162, 4.415, 23.576], [7.033, 3.296, 21.13], [3.911, 2.005, 25.598], [1.156, 3.378, 19.846], [5.473, 1.891, 16.13], [4.056, 3.65, 20.485], [9.164, 3.157, 25.164], [0.409, 0.571, 24.066], [5.665, 4.407, 23.579], [0.413, 2.005, 25.593], [0.325, 8.506, 20.891], [0.403, 5.286, 21.884], [1.862, 0.142, 19.73], [9.158, 8.4, 25.158], [9.104, 4.347, 21.482], [3.904, 9.69, 25.534], [7.408, 7.248, 25.586], [3.908, 0.27, 21.973], [2.482, 8.038, 14.256], [2.4, 5.877, 19.47], [7.421, 0.421, 21.935], [7.409, 5.816, 24.06], [9.207, 9.537, 21.532], [10.309, 9.327, 15.954], [2.995, 6.234, 16.412], [7.546, 6.76, 19.932], [9.035, 5.391, 19.728], [2.164, 9.62, 21.39], [3.906, 7.25, 25.586], [3.909, 4.445, 25.532], [5.722, 0.468, 17.725], [1.078, 7.654, 15.75], [0.405, 9.691, 25.53], [3.908, 5.818, 24.06], [0.259, 1.581, 19.741], [6.165, 0.092, 19.725], [7.413, 2.003, 25.601], [3.91, 0.571, 24.072], [0.411, 4.446, 25.527], [5.535, 4.659, 21.408], [5.663, 9.658, 23.581], [2.16, 6.938, 23.762], [5.664, 3.154, 25.166], [2.162, 1.686, 23.778], [10.282, 7.525, 14.044], [5.659, 6.932, 23.77], [0.452, 0.369, 21.927], [2.157, 9.661, 23.576], [9.161, 4.41, 23.576], [2.162, 3.157, 25.162], [5.662, 1.682, 23.785], [5.558, 9.701, 21.389], [7.495, 0.196, 16.802], [9.16, 1.686, 23.78], [7.411, 0.569, 24.073], [9.434, 2.441, 21.128], [7.457, 5.68, 21.912], [7.464, 8.383, 21.18], [2.158, 8.402, 25.155], [3.934, 8.612, 20.651], [7.66, 1.691, 20.129], [0.408, 5.82, 24.054], [7.414, 4.444, 25.534], [9.153, 9.661, 23.58], [2.532, 0.155, 17.672], [2.252, 4.757, 21.021], [0.41, 7.25, 25.582], [8.05, 7.831, 18.416], [9.164, 0.098, 19.828], [6.444, 2.339, 18.584], [10.105, 8.785, 18.354], [0.105, 6.595, 17.161], [8.661, 6.097, 10.528], [1.92, 8.661, 17.48], [8.097, 6.434, 15.432], [8.217, 8.989, 15.066], [3.964, 1.999, 14.655], [4.416, 3.594, 18.188], [1.238, 5.477, 14.858], [2.542, 0.96, 15.841], [5.587, 7.056, 16.013], [3.858, 7.411, 18.461], [4.388, 9.519, 17.528], [4.082, 6.59, 14.46], [1.23, 7.615, 12.48], [10.459, 4.556, 18.058], [0.6, 0.965, 17.74], [9.636, 5.23, 14.297], [3.893, 1.476, 18.308], [6.046, 5.174, 14.371], [9.086, 2.526, 18.647], [7.7, 2.644, 16.793], [3.498, 4.129, 14.964], [5.75, 5.886, 19.725], [0.271, 1.526, 15.334], [8.614, 0.99, 13.984], [6.579, 4.639, 16.894]]}, "structure_after_r2SCAN": {"cell_angstrom": [10.5, 10.5, 31.0], "elements": "O O Si O Si O O O O O Si Si O O O O O O O Si O O Si O O O O O Si O O O O Si O Si O Si O O Si O O O Si O O O Si O Si Si Si Si Si O O O O O O O O O Si Si Si Si O Si O Si O O O Hf O O O O O O O Hf Hf O O O O O Hf Hf O O O O O O Hf Hf O O Hf O Hf O O Hf Hf O Hf Hf O O Hf O Hf O O Hf O O O O O O Hf O Hf O O Hf O O O Hf O Hf Hf O O Hf Hf O O O O Pm O Pm O O Pm Sm Pm O O O Pm O Sm Sm Sm O Sm O O O Sm O O Pm O O", "tags": "111011001000011111000100110010101011101010011011010000000011000001111111212212121112222111212211112111111221122112221222212122221122111211222112111111111111111111111111111111", "positions_angstrom": [[1.96, 3.732, 12.001], [10.466, 4.32, 9.906], [2.302, 0.448, 9.603], [2.556, 7.418, 8.869], [2.169, 2.138, 11.936], [9.661, 3.637, 12.765], [2.048, 0.667, 8.042], [3.734, 3.728, 6.108], [1.631, 9.541, 10.07], [0.396, 8.59, 7.824], [4.088, 7.032, 8.518], [5.14, 9.681, 6.989], [4.251, 5.845, 7.431], [3.864, 1.984, 11.95], [5.264, 10.312, 12.114], [7.015, 3.282, 12.928], [0.144, 7.506, 10.122], [0.36, 5.849, 11.976], [7.866, 5.01, 7.719], [4.957, 4.532, 6.793], [5.914, 10.472, 8.191], [8.159, 0.073, 9.459], [1.022, 4.642, 8.682], [4.654, 8.32, 7.729], [9.786, 3.712, 15.817], [6.579, 8.807, 10.397], [7.579, 8.41, 8.02], [7.849, 2.363, 8.459], [8.52, 2.53, 12.772], [9.134, 9.117, 5.947], [1.647, 1.444, 13.242], [1.551, 3.405, 7.77], [6.129, 1.622, 10.385], [1.189, 8.236, 9.172], [5.275, 5.079, 11.892], [1.2, 4.808, 11.113], [5.253, 7.673, 12.278], [7.139, 3.821, 8.539], [3.044, 6.516, 11.975], [9.204, 5.132, 5.576], [2.435, 5.15, 15.933], [6.347, 9.361, 5.914], [3.873, 10.435, 6.316], [2.156, 5.082, 9.776], [6.229, 8.981, 12.014], [7.524, 7.031, 5.833], [7.319, 4.367, 10.027], [1.649, 1.621, 10.486], [2.306, 0.413, 6.458], [3.873, 0.361, 9.93], [7.704, 5.474, 6.171], [7.001, 9.549, 9.014], [0.225, 5.644, 5.964], [2.143, 3.384, 6.228], [7.676, 8.526, 6.394], [5.615, 3.677, 8.009], [6.231, 4.824, 5.764], [2.024, 1.841, 5.725], [4.862, 6.661, 9.858], [8.554, 1.854, 11.261], [0.423, 7.21, 5.508], [0.58, 5.734, 7.558], [1.295, 9.807, 5.792], [1.266, 4.502, 5.399], [0.193, 8.676, 6.233], [4.54, 6.441, 11.424], [6.611, 4.851, 12.811], [7.718, 1.57, 9.928], [7.858, 5.815, 12.469], [6.685, 5.984, 15.68], [7.365, 9.019, 13.093], [4.84, 0.979, 11.082], [8.951, 7.372, 23.479], [1.983, 4.212, 17.123], [7.202, 10.124, 25.252], [5.454, 8.835, 24.873], [3.673, 6.121, 21.705], [1.956, 4.852, 23.289], [6.771, 3.712, 20.739], [3.705, 2.442, 25.311], [0.988, 3.705, 19.733], [5.514, 1.94, 15.809], [3.912, 4.21, 20.032], [8.958, 3.593, 24.877], [0.203, 1.008, 23.778], [5.459, 4.843, 23.292], [0.207, 2.442, 25.306], [0.146, 8.941, 20.569], [0.166, 5.712, 21.626], [1.813, 0.63, 19.571], [8.952, 8.836, 24.871], [8.881, 4.766, 21.211], [3.699, 10.126, 25.247], [7.203, 7.684, 25.299], [3.735, 0.702, 21.691], [2.491, 8.406, 14.186], [1.921, 6.382, 19.348], [7.226, 0.806, 21.661], [7.203, 6.252, 23.773], [9.0, 9.897, 21.267], [10.209, 9.634, 15.786], [3.112, 6.56, 16.488], [7.417, 7.185, 19.547], [8.825, 5.757, 19.442], [1.988, 10.015, 21.166], [3.7, 7.686, 25.299], [3.703, 4.881, 25.245], [5.652, 0.627, 17.482], [1.047, 8.017, 15.662], [0.199, 10.127, 25.243], [3.702, 6.255, 23.773], [0.096, 1.928, 19.6], [6.016, 0.404, 19.489], [7.207, 2.44, 25.314], [3.704, 1.008, 23.785], [0.205, 4.882, 25.24], [5.351, 5.14, 21.085], [5.457, 10.094, 23.294], [1.954, 7.374, 23.475], [5.458, 3.59, 24.879], [1.956, 2.122, 23.491], [10.288, 7.758, 13.969], [5.453, 7.368, 23.482], [0.248, 0.797, 21.633], [1.951, 10.098, 23.289], [8.956, 4.847, 23.289], [1.956, 3.594, 24.875], [5.456, 2.119, 23.498], [5.353, 10.101, 21.152], [7.45, 0.234, 16.604], [8.954, 2.122, 23.493], [7.205, 1.005, 23.786], [9.196, 2.846, 20.886], [7.248, 6.104, 21.592], [7.335, 8.752, 20.847], [1.952, 8.838, 24.868], [3.711, 8.98, 20.493], [7.498, 2.065, 19.863], [0.202, 6.257, 23.767], [7.208, 4.88, 25.247], [8.947, 10.097, 23.292], [2.489, 0.448, 17.578], [2.022, 5.157, 20.796], [0.204, 7.686, 25.295], [8.033, 8.192, 18.008], [8.984, 0.452, 19.574], [6.416, 2.511, 18.205], [10.02, 9.317, 18.154], [0.017, 6.88, 16.858], [8.823, 5.946, 10.528], [1.751, 8.976, 17.442], [8.183, 6.435, 15.374], [8.063, 8.824, 15.285], [3.893, 2.242, 14.497], [4.544, 3.844, 17.873], [1.516, 5.791, 14.763], [2.45, 1.164, 15.714], [5.824, 7.366, 15.768], [3.573, 7.695, 18.512], [4.249, 9.707, 17.446], [4.077, 6.874, 14.394], [1.222, 7.975, 12.371], [10.376, 4.846, 17.882], [0.451, 1.119, 17.587], [9.821, 5.396, 14.194], [3.901, 1.761, 18.0], [6.056, 5.317, 14.267], [9.009, 2.817, 18.398], [7.743, 2.694, 16.353], [3.673, 4.394, 15.175], [5.562, 6.43, 19.386], [0.216, 1.467, 15.255], [8.658, 1.54, 14.038], [6.526, 4.799, 16.752]]}, "notes_on_the_results": {"known_limit": "Where our DFT code holds a lanthanide's 4f shell in the core, it uses pslibrary's PAW files with an added f projector. That projector was set by agreement with VASP, so a repeat in VASP isn't wholly independent. "}, "run_times": ["melt and quench of 2 cells with the learned potential PET-MAD, 64 runs (174 atoms): 3,325 to 5,804 s each on 4 vCPUs (AMD EPYC, Intel Xeon).", "r²SCAN relaxation in our DFT code, 128 runs (174 atoms): 193 to 1,130 s each on 16 vCPUs (AMD EPYC, Intel Xeon).", "HSE06 single point in our DFT code, 4 runs (174 atoms): 570 to 1,102 s each on 16 vCPUs (AMD EPYC, Intel Xeon)."]}